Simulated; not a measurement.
{"fragment": "BH3", "formula": "BH3", "covered_by": "acac*, 3 in the cell, or 1.7 a nm²", "abbreviations": {"acac": "acetylacetonate, C5H7O2"}, "face": "Rh(211)", "about": "Part of a network of reactions for the thermal atomic layer deposition of Rh on itself. The slab was cut from the crystal at rev-vdW-DF2's lattice (a = 3.811 Å), and is 8.4 Å thick, with its lowest 50% of atoms held. It has (111) terraces three atoms wide, between (100) steps. In rev-vdW-DF2's tests of this slab with Cl, CO and an adatom, a finer k-mesh than the energies' moved an energy of adsorption by up to 0.02 eV (1.3%), a wider cell (where the site was the same) by 0.006 eV (0.4%), and more held layers by 0.03 eV (1.7%), where the percentages are of those energies' mean size. The clean slab has no moment in rev-vdW-DF2, but r²SCAN+rVV10 has a magnetic state that is 2 meV an atom lower, which isn't used.", "method": "Plane-wave PAW DFT in our DFT code. rev-vdW-DF2 made the structures and vibrations, from starts that learned potentials proposed, and r²SCAN+rVV10, optB88-vdW and RPBE are single points on those structures. optB88-vdW is close kin to rev-vdW-DF2, so their agreement shows little. RPBE has no dispersion, so it binds large fragments too weakly, to the slab and to each other. A star marks what is adsorbed. Energies are electronic, with no zero-point energy unless they say so. PET-MAD ran with D3 dispersion. The slab is Rh120, with its lowest 60 atoms held, in a cell of 1.78 nm² by 25 Å, with a dipole correction. Its k-mesh is 2×2 shifted for structures and 2×2 shifted for energies, which are extrapolated from a Gaussian smearing of 0.2 eV. Each energy had a search for lower electronic states. rev-vdW-DF2's also tested for a magnet, and the other methods have spin only where it found one. In a bond or a structure the slab's atoms are marked (s) and the layer's (l), and z is from the slab's highest atom under the layer alone. Atoms count as bonded within 1.22 times the sum of their covalent radii plus 0.1 Å, and hollows of different stacking aren't told apart. Wavenumbers are with the slab held still, so by the reduced mass the stretch of a bond to one of its atoms is too low, by up to about half where that atom is much the lighter. The layer is held still too, so the stretch of a heavy atom's bond to one of its light atoms can be several times too low. The layer's copies are spectators, and whatever the equation names is added to them. Every structure has that same count, which stay whole on the slab but are arranged anew, and its energy is taken against the layer alone, as its own search arranged it, which needn't be the lowest way. What is added can squeeze the spectators into the rest of a small cell, which can cost more than on a wide face at this coverage. Only a metal atom that is added, bare or in a complex, may bond to spectators, and not if one of its ligands is their like. Any other bond to one counts as another species, and so as another step. Whether such a layer would form, or last at a process's temperature, isn't tested here.", "the_layer_alone_in_rev-vdW-DF2": {"copies_by_their_bonds": {"C to 1 Rh (×2); O to 1 Rh (×2)": 2, "C to 1 Rh (×3); O to 1 Rh (×2)": 1}}, "known_errors": ["Against 9 binding energies of H, O and small molecules on Ru, Rh and Ir, derived from measurements, the mean absolute error was 0.33 eV (29% of the mean size) in rev-vdW-DF2, 0.49 (43%) in r²SCAN+rVV10, 0.33 (29%) in optB88-vdW and 0.29 (25%) in RPBE. In rev-vdW-DF2, all of them were too strong. RPBE's error is mostly that of NH₃ and two alkanes, which it binds too weakly or not at all. In rev-vdW-DF2, 7 differences between them of over 0.2 eV (0.61 on average) were 25% off, and 100% had the right sign. So rev-vdW-DF2 missed our pass mark (0.2 eV and 25%, with differences under 50% off and 85% right in sign). Trends between faces are barely tested. No measured case had a halogen, a precursor or a large ligand, or was on Mo or a compound.", "That check is of clean faces. Among spectators only two values were checked, water's binding among O on Ru and CO's barrier to burning among O on Rh (with 0.44 of a layer, against the measured 0.5), and the mean absolute error was 0.18 eV (20% of the mean size) in rev-vdW-DF2, 0.33 (37%) in r²SCAN+rVV10, 0.18 (21%) in optB88-vdW and 0.27 (30%) in RPBE. These are too few for a pass.", "A lower arrangement may exist. A fragment that is no step's reactant has seldom had such a start.", "Of 161 random states and tops on covered faces, a search twice as long from another seed found one lower by over 0.1 eV for 29 (18%), by 1.12 eV at most, and only a higher one for 25. It found one for 1 of the 2 that had none.", "In 14 random cases with no spin in the narrower cells, VASP's r²SCAN+rVV10 gave the saddles' heights over their two ends within 0.008 eV of this program's on average (1.0% of their mean size), and 0.04 eV at worst."], "search": "The learned potential PET-MAD relaxed 66 starts, and then 48 changes to the lowest. Some were set aside, as it broke up (12 starts); it bonded to a spectator (5 starts). Another learned potential relaxed the lowest again. DFT relaxed 4 of the proposed structures.", "reaction": "BH3(g) → BH3*", "its_energy_eV": {"covered": {"rev-vdW-DF2": -2.71, "r²SCAN+rVV10": -3.02, "optB88-vdW": -2.5, "RPBE": -2.07, "range": "0.95 eV, 37% of their mean size (0.52 eV without RPBE)", "signs": "agree"}, "clean": {"rev-vdW-DF2": -2.74, "r²SCAN+rVV10": -3.06, "optB88-vdW": -2.51, "RPBE": -2.15}}, "rise_from_the_clean_face_eV": {"rev-vdW-DF2": 0.03, "r²SCAN+rVV10": 0.04, "optB88-vdW": 0.01, "RPBE": 0.08, "range": "0.07 eV, of values near zero (0.03 eV without RPBE)", "signs": "too near zero to tell"}, "in_rev-vdW-DF2": {"bonded": "B to 3 Rh; H to 1 Rh (×3)", "bonded_on_the_clean_face": "B to 3 Rh; H to 1 Rh (×3)", "bonds_to_the_slab_Å": {"B1–Rh(s)": [2.1, 2.1, 2.15], "H2–Rh(s)": [1.84], "H3–Rh(s)": [1.82], "H4–Rh(s)": [1.82]}, "own_bonds_Å": {"B1–H2": 1.31, "B1–H3": 1.31, "B1–H4": 1.31}, "bader_charge_e": -0.12, "bader_charges_e": {"B1": 1.07, "H2": -0.41, "H3": -0.39, "H4": -0.39}, "work_function_eV": {"the_layer_alone": 4.52, "with_it": 4.52}, "wavenumbers_cm-1": "327 377 447 466 627 703 893 903 1213 1798 1853 1860", "to_the_nearest_spectators_Å": ["H2–H(l) 2.73", "H3–O(l) 3.39", "H4–H(l) 4.24"], "structure_Å": "B1 0.00 0.00 1.08; H2 -1.28 -0.27 1.10; H3 0.69 -0.96 1.65; H4 0.26 1.15 1.65; Rh(s) -1.13 -0.23 -0.73; Rh(s) 0.80 1.60 -0.03; Rh(s) 1.36 -1.16 -0.03; H(l) -3.87 -0.02 1.94; O(l) 1.85 -4.12 2.05; H(l) 2.68 4.44 2.78"}, "notes": ["Some of the clean face's values are from a cell of another width."], "run_times": ["a search for a fragment's layers with the learned potential PET-MAD (260 atoms): 11,988 s on 16 vCPUs (AMD EPYC).", "anneals by molecular dynamics, and relaxations with a learned potential, and not DFT (162 atoms): 139 s on one shared H100.", "relaxations with a learned potential, and not DFT, 2 runs (162 to 166 atoms): 3 to 4 s each on one shared H100.", "rev-vdW-DF2 relaxation of a slab in our DFT code, 8 runs (162 to 166 atoms): 389 to 1,946 s each on 16 vCPUs (AMD EPYC, Intel Xeon).", "rev-vdW-DF2 single point on a slab in our DFT code, with a search for lower electronic states, 5 runs (162 to 166 atoms): 250 to 672 s each on 16 vCPUs (AMD EPYC, Intel Xeon).", "a search for a fragment's poses with the learned potential PET-MAD (124 atoms): 237 s on 16 vCPUs (AMD EPYC).", "a search for a fragment's poses among spectators with the learned potential PET-MAD (166 atoms): 913 s on 16 vCPUs (Intel Xeon).", "r²SCAN+rVV10 single point on a slab in our DFT code, with a search for lower electronic states, 2 runs (162 to 166 atoms): 286 to 357 s each on 16 vCPUs (AMD EPYC).", "optB88-vdW single point on a slab in our DFT code, with a search for lower electronic states, 2 runs (162 to 166 atoms): 106 to 157 s each on 16 vCPUs (AMD EPYC, Intel Xeon).", "RPBE single point on a slab in our DFT code, with a search for lower electronic states, 2 runs (162 to 166 atoms): 101 to 128 s each on 16 vCPUs (AMD EPYC, Intel Xeon).", "rev-vdW-DF2 force constants of an adsorbate by finite differences in our DFT code (166 atoms): 1,662 s on 16 vCPUs (Intel Xeon)."]}